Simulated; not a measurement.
{"material": "amorphous SiO₂/largely crystalline HfO₂ with an oxide layer of 75% V and 25% Ge", "family": "dipole layers between amorphous silica and largely crystalline hafnia", "design": {"dopant": "Ge", "codopant": "V", "share": 75}, "added_cations_1e14_per_cm2": {"Ge": 1.81, "V": 5.44}, "method": "Learned potentials made this structure. NEP89 quenched the two films, and PET-MAD relaxed them, and then, with every mass set to 25 u, melted the middle of the stack at 5000 K, held it at 3200 K for 4.5 ps, cooled it to 1400 K in 9 ps and then to 100 K, and relaxed it. r²SCAN at 500 eV (PAW, Γ point, dipole correction) then relaxed it for up to 12 steps, towards 0.12 eV/Å. Atoms tagged 0 stayed where the potentials put them, and those tagged 2 moved as one body. The undoped stacks' and crystalline oxides' values were calculated beforehand in the DFT code, with the same PAW files. A threshold shift is the vacuum step of a blank, which is the same stack with a layer of HfO₂, less this stack's.", "check_against_measurements": "This method missed its check: for six elements, differences between mean shifts were 0.32 V off, where 0.25 was allowed and predicting no change gives 0.44. That supports a large change's direction, and not its size. The other quantities are unchecked. No measured shift was compared for Ge. No measured shift was compared for V.", "limits": "There is no silicon channel, gate metal or fixed charge, and the layer was put at the interface by hand. The potentials have no explicit long-range electrostatics. PET-MAD's energies favour large dipoles more than r²SCAN's do, so it probably exaggerates differences between layers. The slab's free faces can set its gap. The melt's height is fixed by an assumed volume for each oxide, which the added thickness mostly repeats.", "note": "This is one small glass. Its step scatters from glass to glass by 0.6 to 1.2 V, depending on the layer, so only the mean of many is a prediction. A state's shares are as the DFT code divides it among the atoms, and another division would give other shares.", "zero_of_the_shifts": "The blank only adds HfO₂ to HfO₂, which should shift nothing, yet its vacuum step lies 0.26 ± 0.05 V from that of the stack with no layer, for an unknown cause. So the zero of these shifts is unsure by about that much, and those from the blank were mostly more negative than the measured ones.", "threshold_shift_of_all_cells_V": {"mean": -0.283, "standard_error": 0.065, "cells": 126, "mean_from_the_stack_with_no_layer": -0.012}, "r2SCAN": {"vacuum_step_hafnia_less_silica_eV": -0.617, "slab_gap_eV": 1.473, "highest_filled_state_shares": {"O": 0.95, "Si": 0.0, "Hf": 0.05, "V": 0.0, "Ge": 0.0}, "lowest_empty_state_shares": {"O": 0.28, "Si": 0.01, "Hf": 0.0, "V": 0.68, "Ge": 0.02}, "threshold_shift_V": -1.043, "largest_force_left_eV_per_angstrom": 0.089, "dopants": {"Ge": {"effective_coordination_number": 3.85, "oxygen_bond_angstrom": 1.739, "share_of_its_oxygens_on_Si": 0.38, "share_of_its_oxygens_on_Hf": 0.38}, "V": {"effective_coordination_number": 4.1, "oxygen_bond_angstrom": 1.743, "share_of_its_oxygens_on_Si": 0.22, "share_of_its_oxygens_on_Hf": 0.57}}, "Si_O_Si_bridges": 43, "oxygens_on_one_Si": 10, "O_O_bonds": 0}, "structure_from_the_learned_potentials": {"cell_angstrom": [10.5, 10.5, 30.0], "elements": "O O O O O O Si O O O O Si O Si O O O O O O Si Si O O O Si O O Si Si O O Si O O O Si Si O O O Si O Si O Si O O O O O Si Si Si O O Si Si O Si O Si O Si O O O Si O O O Si O Hf Hf O O Hf O Hf Hf O O Hf O O Hf O O O O O Hf Hf Hf O O O O O O Hf O Hf O O O Hf O Hf O Hf Hf Hf O O Hf O O O O O O Hf O O O O O O O O Hf O O O Hf Hf O O Hf Hf O O V V O O V O O O O O O O Ge O V O Ge V O V O O O O O O O", "tags": "011100101001001010101011100101000010110010110100011001110010010011011101122211221122222221111111222122221222111221111121211112221121122121222111111111111111111111111111111", "positions_angstrom": [[5.513, 0.102, 5.644], [9.621, 0.636, 9.845], [10.195, 5.749, 12.062], [5.77, 7.356, 10.828], [1.048, 9.253, 6.408], [4.401, 6.578, 8.533], [4.338, 3.564, 9.769], [0.268, 1.223, 5.603], [7.451, 1.162, 12.169], [9.171, 1.807, 7.589], [7.974, 6.078, 5.475], [4.589, 3.715, 12.148], [6.774, 4.021, 6.454], [9.333, 6.546, 8.217], [5.657, 3.145, 13.205], [2.059, 8.61, 8.722], [8.941, 9.569, 11.565], [5.366, 3.629, 8.535], [10.394, 1.156, 12.304], [2.837, 3.448, 9.095], [4.904, 7.814, 9.529], [8.251, 4.642, 6.254], [4.716, 4.76, 10.853], [9.534, 6.676, 9.808], [6.973, 4.442, 15.487], [6.03, 10.327, 8.658], [4.247, 4.987, 6.49], [6.59, 10.442, 10.167], [10.263, 1.562, 8.742], [2.121, 8.721, 10.309], [8.074, 7.434, 7.662], [4.642, 2.486, 6.236], [9.298, 1.867, 5.969], [9.106, 3.44, 5.532], [10.447, 3.424, 13.542], [2.879, 0.58, 6.143], [7.391, 10.174, 11.574], [3.093, 5.196, 14.492], [4.71, 0.629, 8.118], [7.489, 8.835, 5.548], [3.541, 4.463, 13.115], [4.408, 0.924, 6.528], [1.358, 7.502, 11.051], [0.902, 2.314, 12.782], [7.22, 0.104, 7.605], [3.297, 8.054, 14.434], [5.75, 8.758, 8.421], [9.016, 5.047, 7.643], [2.831, 7.26, 6.587], [1.616, 3.035, 11.521], [1.24, 9.962, 10.903], [1.318, 0.357, 6.524], [1.547, 7.996, 7.314], [1.505, 3.627, 10.005], [8.073, 3.854, 12.534], [1.246, 5.205, 10.017], [7.268, 7.373, 6.229], [4.265, 6.544, 6.911], [6.614, 9.124, 12.51], [5.257, 3.793, 6.922], [1.049, 0.831, 8.061], [5.791, 7.722, 12.437], [5.643, 7.14, 6.268], [7.098, 10.354, 5.993], [4.346, 2.475, 11.031], [3.742, 8.661, 10.4], [0.276, 7.023, 7.597], [10.22, 0.0, 11.194], [4.408, 8.044, 13.23], [0.21, 2.972, 9.348], [8.124, 0.929, 5.331], [0.342, 6.326, 10.701], [9.355, 9.2, 17.585], [0.456, 1.911, 24.238], [0.456, 7.166, 24.236], [5.708, 3.064, 24.66], [0.803, 10.266, 18.829], [10.327, 0.824, 17.357], [9.21, 8.315, 24.661], [9.207, 9.75, 23.132], [5.673, 3.594, 19.088], [5.42, 4.68, 20.913], [2.201, 8.313, 24.662], [7.456, 7.167, 24.241], [7.455, 0.661, 22.652], [3.955, 0.661, 22.65], [2.206, 4.5, 23.14], [5.706, 8.315, 24.669], [9.206, 5.873, 24.61], [2.139, 9.897, 20.978], [3.884, 2.579, 19.23], [4.193, 5.366, 15.648], [4.11, 1.029, 20.562], [4.886, 6.724, 16.987], [2.082, 3.399, 19.451], [10.412, 0.282, 15.31], [7.459, 3.388, 22.845], [3.956, 5.912, 22.654], [0.459, 5.904, 22.657], [7.238, 9.543, 19.231], [0.458, 3.378, 22.847], [3.955, 7.163, 24.241], [5.703, 0.623, 24.606], [2.205, 9.748, 23.131], [2.016, 0.756, 16.517], [0.456, 8.628, 22.838], [2.209, 5.871, 24.611], [5.708, 4.504, 23.135], [8.7, 6.88, 17.359], [0.446, 0.753, 20.592], [4.511, 5.242, 18.578], [5.706, 9.752, 23.137], [9.21, 4.502, 23.138], [0.265, 6.165, 20.559], [4.053, 7.696, 18.745], [2.012, 7.23, 20.287], [9.293, 3.511, 19.427], [5.707, 10.074, 21.037], [2.204, 3.06, 24.668], [9.314, 4.729, 21.019], [3.956, 3.386, 22.85], [0.441, 2.212, 18.967], [2.346, 4.787, 20.907], [4.039, 6.08, 20.438], [8.572, 1.532, 17.951], [9.205, 0.621, 24.605], [3.957, 8.635, 22.852], [0.455, 0.654, 22.653], [6.458, 7.578, 18.387], [7.647, 4.074, 18.478], [7.455, 5.914, 22.657], [5.842, 2.563, 17.356], [7.575, 0.582, 20.572], [9.206, 3.063, 24.665], [5.704, 5.873, 24.609], [6.048, 1.96, 20.322], [7.456, 1.917, 24.234], [2.327, 8.878, 19.17], [7.455, 8.635, 22.85], [2.205, 0.618, 24.603], [3.955, 1.913, 24.236], [7.543, 2.88, 16.62], [2.158, 1.922, 20.854], [9.296, 10.011, 21.03], [0.956, 4.181, 16.41], [5.54, 8.704, 19.563], [9.086, 1.99, 20.685], [3.874, 8.074, 15.939], [10.407, 7.546, 16.723], [7.73, 1.899, 14.85], [1.844, 4.232, 14.924], [0.401, 4.8, 19.106], [5.424, 7.615, 20.824], [10.206, 2.975, 16.521], [0.357, 5.763, 16.531], [2.203, 3.814, 17.447], [7.091, 5.99, 14.761], [6.469, 7.156, 15.829], [9.388, 4.72, 13.152], [8.888, 5.758, 14.391], [7.217, 2.411, 13.314], [1.566, 0.328, 14.996], [6.535, 6.44, 13.14], [8.36, 8.085, 18.507], [2.463, 6.67, 14.173], [10.385, 8.069, 15.243], [1.322, 8.054, 17.558], [1.916, 1.663, 13.851], [4.114, 10.028, 19.188], [2.323, 9.373, 14.306], [9.363, 7.46, 19.786]]}, "structure_after_r2SCAN": {"cell_angstrom": [10.5, 10.5, 30.0], "elements": "O O O O O O Si O O O O Si O Si O O O O O O Si Si O O O Si O O Si Si O O Si O O O Si Si O O O Si O Si O Si O O O O O Si Si Si O O Si Si O Si O Si O Si O O O Si O O O Si O Hf Hf O O Hf O Hf Hf O O Hf O O Hf O O O O O Hf Hf Hf O O O O O O Hf O Hf O O O Hf O Hf O Hf Hf Hf O O Hf O O O O O O Hf O O O O O O O O Hf O O O Hf Hf O O Hf Hf O O V V O O V O O O O O O O Ge O V O Ge V O V O O O O O O O", "tags": "011100101001001010101011100101000010110010110100011001110010010011011101122211221122222221111111222122221222111221111121211112221121122121222111111111111111111111111111111", "positions_angstrom": [[5.513, 0.102, 5.644], [9.65, 0.637, 9.858], [10.28, 5.644, 12.012], [5.806, 7.336, 10.806], [1.048, 9.253, 6.408], [4.401, 6.578, 8.533], [4.338, 3.554, 9.766], [0.268, 1.223, 5.603], [7.528, 1.147, 12.132], [9.171, 1.807, 7.589], [7.974, 6.078, 5.475], [4.656, 3.707, 12.128], [6.774, 4.021, 6.454], [9.333, 6.546, 8.217], [5.739, 3.118, 13.154], [2.059, 8.61, 8.722], [9.023, 9.565, 11.567], [5.366, 3.629, 8.535], [10.474, 1.189, 12.292], [2.837, 3.448, 9.095], [4.921, 7.803, 9.527], [8.251, 4.642, 6.254], [4.761, 4.747, 10.83], [9.525, 6.685, 9.81], [7.112, 4.38, 15.411], [6.03, 10.327, 8.658], [4.247, 4.987, 6.49], [6.627, 10.426, 10.157], [10.263, 1.562, 8.742], [2.142, 8.718, 10.309], [8.074, 7.434, 7.662], [4.642, 2.486, 6.236], [9.298, 1.867, 5.969], [9.106, 3.44, 5.532], [10.536, 3.408, 13.616], [2.879, 0.58, 6.143], [7.467, 10.156, 11.546], [3.236, 5.237, 14.487], [4.71, 0.629, 8.118], [7.489, 8.835, 5.548], [3.664, 4.501, 13.109], [4.408, 0.924, 6.528], [1.35, 7.51, 11.044], [0.982, 2.348, 12.774], [7.22, 0.104, 7.605], [3.444, 8.088, 14.444], [5.75, 8.758, 8.421], [9.016, 5.047, 7.643], [2.831, 7.26, 6.587], [1.624, 3.138, 11.516], [1.298, 9.978, 10.904], [1.318, 0.357, 6.524], [1.547, 7.996, 7.314], [1.498, 3.664, 9.978], [8.175, 3.804, 12.567], [1.253, 5.245, 9.903], [7.268, 7.373, 6.229], [4.265, 6.544, 6.911], [6.719, 9.084, 12.474], [5.257, 3.793, 6.922], [1.049, 0.831, 8.061], [5.881, 7.699, 12.412], [5.643, 7.14, 6.268], [7.098, 10.354, 5.993], [4.352, 2.466, 11.028], [3.759, 8.64, 10.398], [0.276, 7.023, 7.597], [10.284, 0.016, 11.202], [4.529, 8.057, 13.225], [0.208, 2.975, 9.345], [8.124, 0.929, 5.331], [0.356, 6.324, 10.666], [9.502, 9.239, 17.537], [0.586, 2.0, 24.203], [0.586, 7.255, 24.201], [5.838, 3.153, 24.625], [0.943, 10.355, 18.792], [10.479, 0.901, 17.309], [9.34, 8.405, 24.626], [9.337, 9.84, 23.097], [5.768, 3.625, 19.071], [5.534, 4.744, 20.874], [2.331, 8.403, 24.627], [7.586, 7.256, 24.206], [7.585, 0.751, 22.617], [4.085, 0.751, 22.614], [2.336, 4.589, 23.104], [5.836, 8.404, 24.634], [9.336, 5.962, 24.575], [2.33, 10.021, 20.916], [3.98, 2.617, 19.203], [4.356, 5.403, 15.623], [4.183, 1.065, 20.527], [5.039, 6.765, 16.987], [2.2, 3.481, 19.433], [10.613, 0.316, 15.289], [7.589, 3.477, 22.81], [4.086, 6.002, 22.619], [0.589, 5.994, 22.622], [7.374, 9.591, 19.214], [0.588, 3.468, 22.812], [4.085, 7.253, 24.206], [5.833, 0.713, 24.571], [2.335, 9.838, 23.096], [2.216, 0.859, 16.476], [0.586, 8.718, 22.803], [2.339, 5.96, 24.576], [5.838, 4.593, 23.1], [8.831, 6.909, 17.331], [0.562, 0.846, 20.553], [4.637, 5.293, 18.553], [5.836, 9.841, 23.102], [9.34, 4.591, 23.103], [0.416, 6.241, 20.531], [4.184, 7.738, 18.735], [2.126, 7.346, 20.242], [9.416, 3.618, 19.395], [5.813, 10.125, 20.989], [2.334, 3.15, 24.632], [9.438, 4.817, 20.977], [4.086, 3.476, 22.815], [0.557, 2.3, 18.937], [2.456, 4.897, 20.87], [4.172, 6.155, 20.411], [8.698, 1.509, 17.861], [9.335, 0.71, 24.57], [4.087, 8.724, 22.817], [0.585, 0.744, 22.618], [6.594, 7.643, 18.341], [7.743, 4.059, 18.426], [7.585, 6.003, 22.622], [5.908, 2.562, 17.336], [7.693, 0.653, 20.544], [9.336, 3.152, 24.63], [5.834, 5.962, 24.574], [6.144, 2.007, 20.302], [7.586, 2.007, 24.199], [2.46, 8.952, 19.112], [7.585, 8.725, 22.815], [2.335, 0.708, 24.568], [4.085, 2.003, 24.2], [7.606, 2.831, 16.606], [2.252, 2.034, 20.851], [9.427, 10.104, 20.988], [1.081, 4.252, 16.391], [5.671, 8.776, 19.534], [9.19, 2.072, 20.616], [4.047, 8.121, 15.937], [10.52, 7.625, 16.686], [7.776, 1.819, 14.834], [1.979, 4.284, 14.912], [0.527, 4.888, 19.07], [5.571, 7.674, 20.783], [10.361, 3.017, 16.503], [0.472, 5.827, 16.505], [2.336, 3.925, 17.435], [7.171, 5.946, 14.722], [6.631, 7.118, 15.819], [9.478, 4.689, 13.17], [8.981, 5.786, 14.354], [7.284, 2.367, 13.306], [1.764, 0.391, 14.969], [6.609, 6.4, 13.103], [8.501, 8.135, 18.461], [2.599, 6.712, 14.192], [10.474, 8.116, 15.195], [1.463, 8.156, 17.474], [2.066, 1.699, 13.773], [4.268, 10.086, 19.107], [2.485, 9.417, 14.308], [9.52, 7.536, 19.749]]}, "run_times": ["melt and quench of 2 cells with the learned potential PET-MAD, 64 runs (171 atoms): 2,425 to 5,981 s each on 4 vCPUs (AMD EPYC, Intel Xeon).", "r²SCAN relaxation, 128 runs (171 atoms): 120 to 1,253 s each on 16 vCPUs (AMD EPYC, Intel Xeon).", "HSE06 single point, 4 runs (171 atoms): 640 to 1,909 s each on 16 vCPUs (AMD EPYC, Intel Xeon)."]}